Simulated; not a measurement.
{"formula": "TlNO3", "space_group": "Pnma", "property": "spin–orbit splittings at the band edges", "method": {"name": "r²SCAN with spin–orbit coupling", "program": "dft", "known_error": "In our tests on 11 semiconductors with no atom heavier than tellurium, r²SCAN's split-off energies were typically 5% under the measured ones (in Carrier and Wei, arXiv:cond-mat/0403409), while its gaps are usually too narrow, and its spin splittings have had only one test against measurement (Sakano et al., arXiv:1205.3005)."}, "notes": ["The bands, and so the gap, were made self-consistent with spin–orbit coupling, with no atom moved.", "The crystal has an inversion, which with time reversal keeps every level twofold, so no band's spins are split.", "The remaining notes are on the crystal's structure and ground state.", "The gap in r²SCAN is typically 20 to 30% too narrow, by our tests."], "structure": {"cell": {"a": 12.215, "b": 7.941, "c": 6.21}, "sites": [["Tl", "8d", 0.1261, 0.0047, 0.2094], ["N", "4c", 0.109, 0.25, 0.7367], ["N", "4c", 0.3608, 0.25, 0.1641], ["O", "4c", 0.0384, 0.25, 0.8866], ["O", "4c", 0.2917, 0.25, 0.011], ["O", "4c", 0.3265, 0.25, 0.3529], ["O", "4c", 0.4604, 0.25, 0.1201], ["O", "8d", 0.1428, 0.1128, 0.6655]], "relaxed_in": "r²SCAN", "starting_structure": "a measured one from the Crystallography Open Database"}, "values": {"r²SCAN_gap_without_the_coupling_eV": 3.35, "r²SCAN_gap_with_the_coupling_eV": 3.25, "valence_top_at": "Γ", "conduction_bottom_at": "Γ", "valence_spin_splitting_meV": 0, "valence_spin_splitting_coefficient_α_eV_Å": 0, "conduction_spin_splitting_meV": 0, "conduction_spin_splitting_coefficient_α_eV_Å": 0}, "ground_state": {"method": "r²SCAN", "program": "dft", "energy_above_hull_meV_per_atom": 0, "magnetic_order": "none"}, "notes_on_the_results": {"notes": ["Without the coupling, neither edge is a threefold level that lies clear of the other bands, so no split-off energy is given."]}, "run_times": {"this_property": ["r²SCAN+SOC single point with band energies (40 atoms, 18 k-points, with a search for the band edges over many further k-points): 34 s on 16 vCPUs (AMD EPYC)."]}}